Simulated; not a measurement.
{"formula": "V7O13", "space_group": "P-1", "property": "surface energy and work function", "of": {"face": "(1 0 3)", "termination": "2 O, with O at 0.17 Å, O at 0.26 Å and O at 0.39 Å beneath it as cut"}, "method": {"name": "r²SCAN on a slab", "program": "dft", "known_error": "In our r²SCAN tests on four faces of Fe and Ni, work functions were 0.25 to 1.0 eV too low, and Fe's mean surface energy matched measurement; other magnets' are untested."}, "notes": ["The slab was started in the crystal's magnetic order, and no other was tried at the face.", "The surface stress is rough: in our test on one face of a metal, it went from 0.8 to 1.9 N/m with the mesh and the thickness.", "The moments are sizes, for each element's outermost atoms, however deep those lie. Each is within a sphere whose radius is about 0.4 of its atom's shortest bond, so a change in that bond at the face changes the value by that alone.", "The cut parts a slightly buckled plane of atoms, and a face that ends in the whole plane can have very different values.", "The cut breaks 16.5 V–O (1.83 to 2.13 Å) bonds per nm², for the two new faces together.", "The slab's atoms weren't shaken in DFT, so any distortion that orders the orbitals at the face may have been missed. In our tests with a U on six faces whose ions have a choice of orbitals, shaking lowered two surface energies, by 12 and 23%.", "The slab is bare and stoichiometric. A learned potential (PET-OMat) chose its cut and starting positions, from which r²SCAN relaxed it. A reconstruction may have been missed, and no other thickness was tried.", "The remaining notes are on the crystal's structure and ground state.", "Without a U, r²SCAN can turn an insulating oxide or halide with moments into a metal.", "r²SCAN can give a metal moments that are too large, or that the real one lacks, and can choose the wrong order."], "caution": "Some of these results are doubtful; see the notes after them.", "values": {"surface_energy_J_per_m2": 0.77, "work_function_eV": 5.26, "tensile_surface_stress_averaged_over_directions_N_per_m": 1.6, "outer_atoms_move_out_from_slab_middle_A": {"O": {"least": -0.18, "greatest": 0.1}}, "moment_within_spheres_of_topmost_atoms_μB": {"V": {"least": 0.88, "greatest": 1.25}}, "their_moment_within_spheres_in_the_crystal_μB": {"V": 0.9}}, "structure": {"cell": {"a": 5.431, "b": 6.991, "c": 11.125, "alpha": 84.04, "beta": 89, "gamma": 70.88}, "sites": [["V", "1a", 0, 0, 0], ["V", "1c", 0, 0.5, 0], ["V", "2i", 0.2034, 0.2858, 0.5579], ["V", "2i", 0.2068, 0.7858, 0.5537], ["V", "2i", 0.2133, 0.9847, 0.2928], ["V", "2i", 0.2218, 0.4755, 0.289], ["V", "2i", 0.3879, 0.2644, 0.8582], ["V", "2i", 0.3883, 0.7652, 0.8515], ["O", "2i", 0.0273, 0.4269, 0.8309], ["O", "2i", 0.0509, 0.5708, 0.5928], ["O", "2i", 0.1077, 0.7311, 0.9504], ["O", "2i", 0.1295, 0.7345, 0.3763], ["O", "2i", 0.1498, 0.864, 0.7088], ["O", "2i", 0.198, 0.0507, 0.4733], ["O", "2i", 0.2477, 0.9022, 0.1385], ["O", "2i", 0.2789, 0.0327, 0.8993], ["O", "2i", 0.3221, 0.2049, 0.2492], ["O", "2i", 0.3688, 0.3298, 0.0142], ["O", "2i", 0.4184, 0.1913, 0.6799], ["O", "2i", 0.4569, 0.336, 0.443], ["O", "2i", 0.4967, 0.4924, 0.7964]], "relaxed_in": "r²SCAN", "starting_structure": "a calculated one from the Materials Project", "slab": {"atoms": 160, "thickness_A": 11.9, "surface_cell": {"a": 6.99, "b": 19.32, "gamma": 81.6}}}, "ground_state": {"method": "r²SCAN", "program": "dft", "energy_above_hull_meV_per_atom": 1, "magnetic_order": "ferromagnetic"}, "notes_on_the_results": {"notes": ["In r²SCAN+U (U = 1 eV on V) the crystal is a metal. Here it's relaxed and cut without the U, which our slabs keep only for closed shells, or for magnets with a clear gap. The slab's d or f electrons may still have settled in other orbitals than the crystal's, which isn't checked directly.", "Another cut of this face gives 0.77 J/m²."]}, "run_times": {"this_property": ["The learned potential PET-OMat, first guess at the structure, which DFT may not use (40 atoms): 10 s on 4 vCPUs (Intel Xeon).", "The learned potential PET-OMat, screening and relaxations of candidate slabs, 5 runs: from 11 s (at most 96 atoms) to 7.6 min (at most 165 atoms, 9 faces) on 16 vCPUs (Intel Xeon), summing to 21 min.", "r²SCAN relaxation in a fixed cell, 2 runs (160 atoms, 12 k-points, spin-polarised, cell with vacuum): 3.1 h (12 steps) and 3.2 h (16 steps) on 32 vCPUs (AMD EPYC).", "r²SCAN relaxation in a fixed cell, 4 runs (spin-polarised, cell with vacuum): from 19 min (40 atoms, 42 k-points, 16 steps) to 8.4 h (120 atoms, 20 k-points, 13 steps) on 16 vCPUs (AMD EPYC), summing to 13 h.", "r²SCAN single point, 6 runs (spin-polarised): from 6.0 min (40 atoms, 560 k-points) to 2.0 h (160 atoms, 24 k-points, cell with vacuum) on 32 vCPUs (AMD EPYC), summing to 5.0 h.", "r²SCAN single point, 4 runs (spin-polarised): from 3.7 min (40 atoms, 80 k-points, cell with vacuum) to 40 min (80 atoms, 40 k-points, cell with vacuum) on 16 vCPUs (AMD EPYC), summing to 72 min.", "Together these used 585 vCPU-hours.", "These runs were for 6 cuts of its faces together."]}}